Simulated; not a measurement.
{"formula": "KO2", "space_group": "C2/c", "property": "electric field gradients and quadrupole couplings", "method": {"name": "r²SCAN", "program": "dft", "known_error": "In our tests on 74 crystals, none a known magnet or with a U, 83 quadrupole couplings lay typically 10% from the measured ones, but small ones can be far off, and in four salts with nearly degenerate d orbitals Fe's Mössbauer splittings were mostly 1.6 to 3 times too large."}, "notes": ["The gradients are for atoms at rest. Vzz is the tensor's principal value of largest size. A coupling is the size of eQVzz/h, for the isotope's tabulated quadrupole moment Q (Stone, IAEA, INDC(NDS)-0833, 2021).", "The gradients are those of the magnetic state, whose order, uneven filling of the orbitals or slight distortion can give a site a gradient or an asymmetry that the structure's symmetry forbids. Where it makes a site's atoms differ, the largest is given. An NQR line leaves out the hyperfine field of that order, which would split it.", "The remaining notes are on the crystal's structure and ground state.", "Where the moments lie on non-metals, the gap in r²SCAN can be far narrower than a hybrid functional's.", "r²SCAN can choose the wrong magnetic order, or give one to a crystal that really has none."], "caution": "Some of these results are doubtful; see the notes after them.", "values": {"sites": {"K": {"Vzz_1e21_V_per_m2": -3.38, "asymmetry": 0.6, "Vzz_axis": "towards a neighbouring O", "isotope": "39K", "quadrupole_coupling_size_MHz": 4.93, "highest_NQR_line_MHz": 2.61}, "O": {"Vzz_1e21_V_per_m2": -24.9, "asymmetry": 0.85, "isotope": "17O", "quadrupole_coupling_size_MHz": 15.4, "highest_NQR_line_MHz": 4.18}}}, "structure": {"cell": {"a": 9.471, "b": 4.127, "c": 7.445, "beta": 127.82}, "sites": [["K", "4c", 0.25, 0.25, 0], ["O", "8f", 0.0472, 0.1367, 0.5442]], "relaxed_in": "r²SCAN", "starting_structure": "a calculated one from the Materials Project"}, "ground_state": {"method": "r²SCAN", "program": "dft", "energy_above_hull_meV_per_atom": 56, "magnetic_order": "antiferromagnetic", "kind_of_order_is_decided_in_this_method": false}, "notes_on_the_results": {"notes": ["Where the asymmetry is near 1, Vzz's sign and axis say little.", "The remaining notes are on the crystal's structure and ground state.", "The crystal lies 56 meV per atom above another structure of this formula, one built by analogy with a form of NaO₂, in space group Immm.", "Another structure of this formula, a measured one (COD 2310803) in space group I4/mmm, lies 43 meV per atom below the crystal.", "The magnetic order is undecided, since the lowest states are too close to rank with confidence.", "The gap depends on the order: in r²SCAN and on the same k-points, another state, with a net moment of 1.0 μB per formula unit, has a gap that is 0.27 eV narrower."]}, "run_times": {"this_property": ["r²SCAN single point with electric field gradients (12 atoms, 160 k-points, spin-polarised): 10 s on 16 vCPUs (AMD EPYC)."]}}